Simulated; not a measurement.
{"formula": "ZnIn2Te4", "space_group": "I-42m", "property": "Pockels effect", "method": {"name": "r²SCAN perturbation theory for χ⁽²⁾, the Raman tensors and the Born charges, and r²SCAN+rVV10 finite displacements for the vibrations at Γ, in a clamped cell at 0 K and at low optical frequency", "program": "The DFT code, with our own scripts for combining those by Veithen, Gonze and Ghosez's formula", "known_error": "In our tests on three crystals whose gaps in r²SCAN are under 1.5 eV, CdSe's r was 0.9 times the measured one, GaAs's 1.4 times, and CuCl's had the wrong sign."}, "notes": ["r is in Voigt's notation, with x, y and z along a, b and c. Symmetry gives the entries that aren't listed, and all change sign in the inverted crystal.", "Each largest value is over all polarisations of the light and directions of the field. The field's sense, which isn't given, is the one that makes r positive, and its parts' signs follow that.", "A field E changes the refractive index n by −n³rE/2.", "The values leave out spin–orbit coupling.", "The remaining notes are on the crystal's structure and ground state.", "Without spin–orbit coupling, a narrow gap in r²SCAN+rVV10 of a compound of Sb, Te, Hg or Tl can be too wide as well as too narrow.", "With spin–orbit coupling a gap in r²SCAN+rVV10 is usually too narrow, so it needn't be nearer the real one than the gap without."], "values": {"largest_r_pm_per_V": 6.51, "largest_n3r_pm_per_V": 169, "largest_n3r_over_the_permittivity_along_the_field_pm_per_V": 14.3, "of_the_largest_r": {"light_polarised": "at θ = 51° from z and φ = 45° from x", "field": "at θ = 64° from z and φ = 45° from x", "electrons_part_pm_per_V": 5.84, "ions_part_pm_per_V": 0.67, "clamped_permittivity_along_the_field": 11.8, "vibrations_that_give_most": [{"frequency_cm-1": 50, "part_pm_per_V": 1.6, "kinetic_energy": "63% on Te, 25% on In and 13% on Zn"}, {"frequency_cm-1": 160, "part_pm_per_V": -1.15, "kinetic_energy": "50% on Te and 50% on In"}]}, "r_pm_per_V": {"r41": 5.97, "r63": 4.78}, "electrons_parts_pm_per_V": {"r41": 5.1, "r63": 5.14}, "ions_parts_pm_per_V": {"r41": 0.87, "r63": -0.35}, "refractive_indices_for_light_polarised": {"across c": 2.956, "along c": 2.966}}, "structure": {"cell": {"a": 6.195, "c": 12.246}, "sites": [["Zn", "2a", 0, 0, 0], ["In", "4d", 0, 0.5, 0.25], ["Te", "8i", 0.2363, 0.2363, 0.3927]], "relaxed_in": "r²SCAN+rVV10", "starting_structure": "a calculated one from the Alexandria database"}, "ground_state": {"method": "r²SCAN+rVV10", "program": "dft", "energy_above_hull_meV_per_atom": 0, "magnetic_order": "none"}, "notes_on_the_results": {"notes": ["The electrons' response keeps r²SCAN's own gap, which is about 1.1 eV on its k-mesh, though a mesh can miss the band edges. The cell is clamped, as above its acoustic resonances, so the part that a piezoelectric strain adds is left out.", "The product n³r is largest for about the same light and field as r.", "The ratio of n³r to the clamped permittivity along the field is largest for about the same light and field as r."]}, "run_times": {"this_property": ["r²SCAN DFPT Raman tensors and χ⁽²⁾ with their ground state (7 atoms, 4×4×4 k-mesh, 9×9×9 k-mesh for the density and further k-points of its own for the field's response): 7.1 min on 16 vCPUs (AMD EPYC).", "r²SCAN+rVV10 finite-difference Γ-point phonons with their ground state (7 atoms, 5×5×5 k-mesh): 30 s on 16 vCPUs (AMD EPYC).", "r²SCAN DFPT permittivity and Born charges with their ground state (7 atoms, 5×5×5 k-mesh, 7×7×7 k-mesh for the density and further k-points of its own for the field's response): 39 s on 16 vCPUs (AMD EPYC).", "Together these used 2.2 vCPU-hours."]}}